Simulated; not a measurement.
{"formula": "Rb2GaPuBr6", "space_group": "P2_1/c", "property": "orbital make-up of the electronic states", "method": {"name": "r²SCAN+U (U = 1 eV on Pu), with Löwdin's projections of the states", "program": "dft", "known_error": "We haven't tested it with a U on an f shell, and without a U another choice of orbitals often changes a share by 10 to 60% of itself, and typically moves a centre by 0.1 eV, or by 0.3 for an early metal's d and 0.7 for a metal's p."}, "notes": ["The DFT code projects the states on free atoms' orbitals, made orthogonal by Löwdin's method, and our own script averages over energy, so counts and shares are approximate.", "A shell's centre is the mean energy of the middle 80% of its filled states, over all its element's atoms, and its marks are the means around their 10% and 90% points. Its count includes its share of the bonds, so a formally empty shell has one too.", "Energies are from the valence-band top, and states are counted down to −12 eV, or −17 for Rb 4p, Ga 4s, Ga 4p, Pu 6d and Br 4p. A shell may have gaps between its marks, so its centre is a mean and needn't be a level. Weight in a distant band can pull a mark far out, and the centre too.", "The U lowers the filled states of the shell that it acts on and raises the empty ones, so these figures depend on its size.", "In reality the 5f states of Pu are much changed by spin–orbit coupling and by correlation, which are left out, so their figures are only a rough guide.", "The shares of the highest filled and the lowest empty state are means over any states that are degenerate with them. Those within 0.3 eV can differ, since a flatter band nearby can outweigh that state.", "The rest of the states lies in shells that aren't named, such as most elements' outer s, or in no orbital, as between the atoms. Most metals' empty p shells aren't projected on, so their neighbours' counts and shares take in part of that weight.", "The d shell of Pu is wide enough to take in part of the neighbours' states, so its weight in the filled states can be too high.", "These states are calculated without spin–orbit coupling, which would split Br 4p and Rb 4p.", "The remaining notes are on the crystal's structure and ground state.", "With spin–orbit coupling a gap in r²SCAN+U is usually too narrow, so it needn't be nearer the real one than the gap without.", "r²SCAN+U can choose the wrong magnetic order, or give one to a crystal that really has none."], "caution": "The crystal's structure or ground state is in some doubt; see the notes after the results.", "values": {"filled_shells": {"Rb 4p": {"electrons_per_atom": 6.0, "centre_eV": -10.15, "lower_mark_eV": -10.2, "upper_mark_eV": -10.1}, "Ga 4s": {"electrons_per_atom": 1.9, "centre_eV": -3.04, "lower_mark_eV": -4.8, "upper_mark_eV": -0.2}, "Ga 4p": {"electrons_per_atom": 0.9, "centre_eV": null, "lower_mark_eV": null, "upper_mark_eV": -1.9}, "Pu 6d": {"electrons_per_atom": 1.9, "centre_eV": null, "lower_mark_eV": null, "upper_mark_eV": -2.0}, "Pu 5f": {"electrons_per_atom": 5.3, "centre_eV": -0.69, "lower_mark_eV": -2.0, "upper_mark_eV": -0.2}, "Br 4p": {"electrons_per_atom": 5.4, "centre_eV": -2.09, "lower_mark_eV": -3.1, "upper_mark_eV": -1.3}}, "shares_within_0.3_eV_of_the_valence_band_top_percent": {"Pu 5f": 67, "Br 4p": 21, "Ga 4s": 10, "Pu 6d": 1, "the rest": 1}, "shares_within_0.3_eV_of_the_conduction_band_bottom_percent": {"Pu 5f": 91, "Br 4p": 6, "Ga 4p": 1, "the rest": 1}, "shares_of_the_highest_filled_state_percent": {"Br 4p": 48, "Ga 4s": 26, "Pu 5f": 24, "the rest": 2}, "shares_of_the_lowest_empty_state_percent": {"Pu 5f": 92, "Br 4p": 5, "Ga 4p": 1, "the rest": 2}}, "structure": {"cell": {"a": 7.816, "b": 8.421, "c": 13.647, "beta": 123.59}, "sites": [["Rb", "4e", 0.2181, 0.0813, 0.7489], ["Ga", "2a", 0, 0, 0], ["Pu", "2d", 0.5, 0, 0.5], ["Br", "4e", 0.1473, 0.1854, 0.4502], ["Br", "4e", 0.2706, 0.7086, 0.4485], ["Br", "4e", 0.3613, 0.0276, 0.2571]], "relaxed_in": "r²SCAN+U (U = 1 eV on Pu)", "starting_structure": "a calculated one from the Alexandria database"}, "ground_state": {"method": "r²SCAN+U", "program": "dft", "energy_above_hull_meV_per_atom": 55, "magnetic_order": "antiferromagnetic", "kind_of_order_is_decided_in_this_method": false}, "notes_on_the_results": {"notes": ["Part of Ga 4p lies far down, among the s bands, which pull its lower mark down to −14.2 eV, and can pull its centre too, which comes out at −4.31 eV, so neither is given as a value.", "Part of Pu 6d lies far down, among the s bands, which pull its lower mark down to −14.3 eV, and can pull its centre too, which comes out at −4.67 eV, so neither is given as a value.", "The highest energy at which Rb 4p holds most of the states is −10.09 eV, and the next band begins 5.15 eV above that.", "The remaining notes are on the crystal's structure and ground state.", "The ground state's moments on plutonium are the spins alone, without the orbital moments that spin–orbit coupling brings. The real moments on plutonium, and their order, may be quite different, or they may vanish.", "The magnetic order is undecided, since the lowest states are too close to rank with confidence. The spins lie 7.8 Å or more apart and hardly couple, so they would be paramagnetic at all but the lowest temperatures.", "The gap depends on the order: in r²SCAN+U and on the same k-points, another state, with a net moment of 5.0 μB per formula unit, has a gap that is 0.16 eV narrower.", "The electrons with a U may settle in several states, and this is the lowest that a search found in this cell.", "The ground state's band edges weren't searched for again with spin–orbit coupling, so its gap with that may be too wide."]}, "run_times": {"this_property": ["r²SCAN+U single point with density of states (40 atoms, 3×3×3 k-mesh, 175-point k-mesh for the density of states, spin-polarised): 4.4 min on 16 vCPUs (AMD EPYC)."]}}